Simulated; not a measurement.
{"formula": "C10H10CrO5S", "space_group": "P-1", "property": "spin–orbit splittings at the band edges", "method": {"name": "r²SCAN with spin–orbit coupling", "program": "dft", "known_error": "In our tests on 11 semiconductors with no atom heavier than tellurium, r²SCAN's split-off energies were typically 5% under the measured ones (in Carrier and Wei, arXiv:cond-mat/0403409), while its gaps are usually too narrow, and its spin splittings have had only one test against measurement (Sakano et al., arXiv:1205.3005)."}, "notes": ["The bands, and so the gap, were made self-consistent with spin–orbit coupling, with no atom moved.", "The crystal has an inversion, which with time reversal keeps every level twofold, so no band's spins are split.", "Coordinates of k are in the reciprocal axes of the conventional cell.", "The remaining notes are on the crystal's structure and ground state.", "In a crystal of molecules, the gap in r²SCAN+rVV10 was typically 35 to 45% narrower than by G₀W₀ in our tests."], "structure": {"cell": {"a": 6.005, "b": 8.44, "c": 12.321, "alpha": 77.84, "beta": 80.83, "gamma": 87.24}, "sites": [["Cr", "2i", 0.178, 0.2773, 0.1909], ["H", "2i", 0.086, 0.644, 0.3704], ["H", "2i", 0.1375, 0.3913, 0.5166], ["H", "2i", 0.1253, 0.0982, 0.6123], ["H", "2i", 0.1648, 0.4459, 0.6443], ["H", "2i", 0.1573, 0.151, 0.7397], ["H", "2i", 0.2409, 0.8367, 0.1975], ["H", "2i", 0.3442, 0.9815, 0.078], ["H", "2i", 0.4655, 0.731, 0.3462], ["H", "2i", 0.4681, 0.1297, 0.835], ["H", "2i", 0.496, 0.232, 0.5226], ["C", "2i", 0.0098, 0.7608, 0.6694], ["C", "2i", 0.0249, 0.8271, 0.8726], ["C", "2i", 0.039, 0.4781, 0.1449], ["C", "2i", 0.0976, 0.355, 0.6078], ["C", "2i", 0.1978, 0.188, 0.6484], ["C", "2i", 0.333, 0.0562, 0.2352], ["C", "2i", 0.3675, 0.9314, 0.1644], ["C", "2i", 0.3803, 0.3093, 0.0543], ["C", "2i", 0.3782, 0.3812, 0.2546], ["C", "2i", 0.4528, 0.1896, 0.6134], ["O", "2i", 0.0432, 0.3966, 0.8822], ["O", "2i", 0.1178, 0.7857, 0.5819], ["O", "2i", 0.148, 0.891, 0.911], ["O", "2i", 0.5035, 0.3307, 0.9715], ["O", "2i", 0.4968, 0.4474, 0.2943], ["S", "2i", 0.4171, 0.0114, 0.3613]], "relaxed_in": "r²SCAN+rVV10", "starting_structure": "a measured one from the Crystallography Open Database"}, "values": {"r²SCAN_gap_without_the_coupling_eV": 2.4, "r²SCAN_gap_with_the_coupling_eV": 2.39, "valence_top_at": "zone-boundary point k = (0, 0, 0.5)", "conduction_bottom_at": "near k = (0.51, 0.46, 0.5)", "valence_spin_splitting_meV": 0, "valence_spin_splitting_coefficient_α_eV_Å": 0, "conduction_spin_splitting_meV": 0, "conduction_spin_splitting_coefficient_α_eV_Å": 0}, "ground_state": {"method": "r²SCAN+rVV10", "program": "dft", "energy_above_hull_meV_per_atom": 342, "magnetic_order": "none"}, "notes_on_the_results": {"notes": ["Without the coupling, neither edge is a threefold level that lies clear of the other bands, so no split-off energy is given."]}, "run_times": {"this_property": ["r²SCAN single point, 2 runs (54 atoms): 5 s (20 k-points) and 36 s (72 k-points) on 16 vCPUs.", "r²SCAN single point with band energies, 2 runs (54 atoms, 20 k-points): 20 s (bands at 45 k-points) and 28 s (bands at 82 k-points) on 16 vCPUs.", "r²SCAN+SOC single point with band energies (54 atoms, 20 k-points, with a search for the band edges over many further k-points): 64 s on 16 vCPUs (Intel Xeon).", "Together these used 41 vCPU-minutes."]}}